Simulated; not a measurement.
{"formula": "Cs2AgCrBr6", "space_group": "Fm-3m", "property": "altermagnetism and spin splitting", "method": {"name": "r²SCAN+U+rVV10 (U = 1 eV on Cr)", "program": "dft", "known_error": "Its classing of a given order agreed with a second analysis for all 137 antiferromagnets in our tests, so it is as sure as the calculated order and structure."}, "notes": ["The remaining notes are on the crystal's structure and ground state.", "In our tests on five chlorides and bromides, the gap in r²SCAN with a U was up to 1.5 eV too narrow.", "r²SCAN+U+rVV10 can choose the wrong magnetic order, or give one to a crystal that really has none."], "structure": {"cell": {"a": 10.682}, "sites": [["Cs", "8c", 0.25, 0.25, 0.25], ["Ag", "4a", 0, 0, 0], ["Cr", "4b", 0.5, 0.5, 0.5], ["Br", "24e", 0.2625, 0, 0]], "relaxed_in": "r²SCAN+U+rVV10 (U = 1 eV on Cr)", "starting_structure": "a calculated one from the Alexandria database"}, "values": {"is_altermagnet": false, "largest_spin_moment_within_a_sphere_μB": 2.99}, "ground_state": {"method": "r²SCAN+U+rVV10", "program": "dft", "energy_above_hull_meV_per_atom": 3, "magnetic_order": "antiferromagnetic"}, "notes_on_the_results": {"notes": ["In the calculated order, spins are opposed in 2/3 of the Cr–Cr pairs at 7.55 Å and in none at 10.68 Å. The real crystal's pattern can be another.", "It isn't an altermagnet, since a translation takes one spin's atoms to the other's, which makes the two spins' bands the same at every k-point. None of the orders that were searched is one."]}}